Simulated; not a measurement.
{"formula": "BaCuCrTe3", "space_group": "Cmcm", "property": "magnetocrystalline anisotropy and orbital moments", "method": {"name": "r²SCAN with spin–orbit coupling, in the projected form, by second variation, summed by tetrahedra, without the spins' canting", "program": "dft", "known_error": "On 20 ferromagnetic metals in our tests, given their measured structures and orders, it had the measured easy direction for 16 and the anisotropy constant within a factor of two for 10, but another order can reverse its sign. r²SCAN has no unique form for spins that can tilt. On 60 random magnets with small cells, in the DFT code but with smearing, older PAW data and coarser k-meshes, the spin–orbit part in its multicollinear form, which we trust less, differed from the projected form's by a median of 21%, and had the other sign for 6."}, "notes": ["These values belong to the calculated collinear order, which may well not be the real one, and another order would have others.", "The anisotropy field is 2K/M, the magnetic hardness is √(K/μ₀M²), and the bound on the energy product is for a coercivity as large as that field.", "The anisotropy is for 0 K, and includes the dipolar energy. We haven't tested the orbital moments against measurements.", "An element's sites are numbered as they come in the structure.", "The remaining notes are on the crystal's structure and ground state.", "r²SCAN+rVV10 can give a metal moments that are too large, or that the real one lacks, and can choose the wrong order."], "caution": "The crystal's structure or ground state is in some doubt; see the notes after the results.", "structure": {"cell": {"a": 4.264, "b": 14.19, "c": 10.842}, "sites": [["Ba", "4c", 0, 0.2416, 0.25], ["Cu", "4c", 0, 0.5381, 0.25], ["Cr", "4a", 0, 0, 0], ["Te", "4c", 0, 0.9362, 0.25], ["Te", "8f", 0, 0.3728, 0.5412]], "relaxed_in": "r²SCAN+rVV10", "starting_structure": "a calculated one from the Open Quantum Materials Database"}, "values": {"anisotropy_constant_MJ_per_m3": 0.2, "anisotropy_energy_meV_per_magnetic_atom": 0.2, "easy_axis": "b", "hard_axis": "c", "direction_is_clear_of_the_k_point_error": true, "anisotropy_field_T": 2.3, "magnetic_hardness_parameter": 2.31, "bound_on_the_energy_product_kJ_per_m3": 9, "spin_magnetisation_T": 0.22, "orbital_moments_μB": {"spins along b": {"Cu": -0.001, "Cr": 0.033, "Te1": 0.029, "Te2": 0.02}, "spins along a": {"Cu": -0.003, "Cr": 0.024, "Te1": 0.028, "Te2": 0.019}}}, "ground_state": {"method": "r²SCAN+rVV10", "program": "dft", "energy_above_hull_meV_per_atom": 58, "magnetic_order": "ferromagnetic", "kind_of_order_is_decided_in_this_method": false}, "notes_on_the_results": {"notes": ["Spin–orbit coupling is added to the collinear state by second variation. In r²SCAN the spin moments within atomic spheres are Cu −0.04, Cr 3.37, Te1 −0.08, Te2 −0.10 μB.", "The easiest direction is b. Spins along a cost 0.203 meV per magnetic atom more, and along c, the hardest, 1.307. The barrier between the first two is K = 0.198 MJ/m³, to within about 0.044 from the k-points and how they are summed.", "In meV per magnetic atom, the energy along a less that along b is made of +0.226 from spin–orbit coupling in second variation with smearing, −0.001 from removing the smearing and −0.021 from the dipolar fields between the atoms (without a sample's shape). Half the change in each element's spin–orbit energy is Ba −0.009, Cu +0.013, Cr −0.047, Te +0.332. That splits what two elements cause together equally between them, and would add up to the first part if second order were exact.", "Orbital moments are means over a site's atoms, projected on orthogonalised (Löwdin) atomic orbitals, in second variation, and positive where parallel to the atom's spin.", "The dipolar part is summed over the spin density of the run without spin–orbit coupling. It leaves out each atom's field on itself, taking an atom to be all the points that lie nearest to it. With touching spheres as the atoms, it would be −0.020 meV per magnetic atom, in place of −0.021.", "In its projected form, r²SCAN sees the spin density only along the direction that is being tested, so a tilt of the spins away from that direction has no exchange field. Symmetry lets the spins cant when they lie along some of these directions. The projected form leaves out the energy of that canting, which can exceed the whole anisotropy, and reverse its sign.", "The finest k-mesh has 1,152 points. The directions' energies are summed on it by tetrahedra, which have no smearing but converge more slowly with the k-mesh. The density, the spin and orbital moments and the elements' shares have a Gaussian smearing of 0.1 eV. The PAW data and the cutoff, of 528 eV, are the defaults of the DFT code.", "The remaining notes are on the crystal's structure and ground state.", "The magnetic order is undecided, since the lowest states are too close to rank with confidence."]}, "run_times": {"this_property": ["r²SCAN single point (12 atoms, 144 k-points, spin-polarised): 19 s on 8 vCPUs (Intel Xeon).", "NumPy and SciPy, dipolar sum over the spin density: 6 s on 8 vCPUs (Intel Xeon).", "r²SCAN single point with force-theorem magnetic anisotropy, continued from the converged state (12 atoms, 144 k-points, 1,152-point k-mesh for the non-self-consistent bands, spin-polarised): 3.0 min on 8 vCPUs (Intel Xeon).", "Together these used 27 vCPU-minutes."]}}